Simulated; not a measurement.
{"formula": "C5H6CdCl3N3O2", "space_group": "C2/c", "property": "orbital make-up of the electronic states", "method": {"name": "r²SCAN+rVV10, with Löwdin's projections of the states", "program": "our DFT code", "known_error": "In our tests on 61 crystals, our DFT code and VASP agreed within 0.05 eV on a centre and 1 point on a share nine times in ten, but another choice of orbitals often changes a share by 10 to 60% of itself, and typically moves a centre by 0.1 eV, or by 0.3 for an early metal's d and 0.7 for a metal's p."}, "notes": ["Our DFT code projects the states on free atoms' orbitals, made orthogonal by Löwdin's method, and our own script averages over energy, so counts and shares are approximate.", "A shell's centre is the mean energy of the middle 80% of its filled states, over all its element's atoms, and its marks are the means around their 10% and 90% points. Its count includes its share of the bonds, so a formally empty shell has one too.", "In our tests against measurement (in arXiv:1505.05245 and arXiv:2007.11150), r²SCAN put the d states of Zn and Cd 1.6 to 3.2 eV too high.", "Energies are from the valence-band top, and states are counted down to −12 eV, or −17 for Cd 4d. A shell may have gaps between its marks, so its centre is a mean and needn't be a level. Weight in a distant band can pull a mark far out, and the centre too.", "The shares of the highest filled and the lowest empty state are means over any states that are degenerate with them. Those within 0.3 eV can differ, since a flatter band nearby can outweigh that state.", "The rest of the states lies in shells that aren't named, such as most elements' outer s, or in no orbital, as between the atoms. Most metals' empty p shells aren't projected on, so their neighbours' counts and shares take in part of that weight.", "The remaining notes are on the crystal's structure and ground state.", "The gap in r²SCAN+rVV10 is typically 20 to 30% too narrow, by our tests."], "caution": "Some of these results are doubtful; see the notes after them.", "values": {"filled_shells": {"Cd 4d": {"electrons_per_atom": 10.0, "centre_eV": -6.76, "lower_mark_eV": -7.0, "upper_mark_eV": -6.2}, "C 2p": {"electrons_per_atom": 2.6, "centre_eV": -5.4, "lower_mark_eV": -10.1, "upper_mark_eV": -1.4}, "O 2p": {"electrons_per_atom": 4.4, "centre_eV": -3.19, "lower_mark_eV": -8.0, "upper_mark_eV": -1.0}, "N 2p": {"electrons_per_atom": 3.1, "centre_eV": -6.4, "lower_mark_eV": -9.7, "upper_mark_eV": -1.4}, "H 1s": {"electrons_per_atom": 0.6, "centre_eV": -6.74, "lower_mark_eV": -10.4, "upper_mark_eV": -3.7}, "Cl 3p": {"electrons_per_atom": 5.7, "centre_eV": -1.45, "lower_mark_eV": -3.4, "upper_mark_eV": -0.5}}, "shares_within_0.3_eV_of_the_valence_band_top_percent": {"C 2p": 44, "N 2p": 33, "Cl 3p": 15, "O 2p": 7, "the rest": 1}, "shares_within_0.3_eV_of_the_conduction_band_bottom_percent": {"O 2p": 40, "N 2p": 30, "C 2p": 27, "the rest": 3}, "shares_of_the_highest_filled_state_percent": {"C 2p": 45, "N 2p": 34, "Cl 3p": 15, "O 2p": 6, "the rest": 1}, "shares_of_the_lowest_empty_state_percent": {"O 2p": 38, "N 2p": 31, "C 2p": 28, "the rest": 3}}, "structure": {"cell": {"a": 27.893, "b": 10.344, "c": 7.175, "beta": 95.75}, "sites": [["Cd", "8f", 0.0335, 0.1704, 0.4803], ["C", "8f", 0.1301, 0.3823, 1.0004], ["C", "8f", 0.1526, 0.1647, 0.9429], ["C", "8f", 0.1714, 0.4268, 0.9196], ["C", "8f", 0.1918, 0.2072, 0.8597], ["C", "8f", 0.2017, 0.34, 0.8491], ["O", "8f", 0.2078, 0.0002, 0.274], ["O", "8f", 0.2433, 0.3476, 0.2944], ["N", "8f", 0.0981, 0.46, 0.065], ["N", "8f", 0.1237, 0.252, 1.0112], ["N", "8f", 0.2207, 0.1136, 0.774], ["H", "8f", 0.0678, 0.4258, 0.1164], ["H", "8f", 0.0952, 0.2156, 0.0748], ["H", "8f", 0.1019, 0.4424, 0.5477], ["H", "8f", 0.1431, 0.0639, 0.9561], ["H", "8f", 0.1778, 0.4702, 0.4129], ["H", "8f", 0.233, 0.3727, 0.7843], ["Cl", "4e", 0, 0.3545, 0.25], ["Cl", "4e", 0, 0.7097, 0.25], ["Cl", "8f", 0.0519, 0.051, 0.1417], ["Cl", "8f", 0.1188, 0.2429, 0.4806]], "relaxed_in": "r²SCAN+rVV10", "starting_structure": "a measured one from the Crystallography Open Database"}, "ground_state": {"method": "r²SCAN+rVV10", "program": "our DFT code", "energy_above_hull_meV_per_atom": 300, "magnetic_order": "none"}, "notes_on_the_results": {"notes": ["What a shell has below the lowest energy that is counted, as in the 2s bands of N, O and F, is left out, so its count can be short. That limit may run through a band here, so the marks and centres of C 2p and H 1s may depend on it.", "The remaining notes are on the crystal's structure and ground state.", "Its volume ends 5% smaller than in the measured structure from which it began. The calculation leaves out thermal and zero-point expansion."]}, "run_times": {"this_property": ["Our DFT code, r²SCAN+rVV10 single point with density of states (80 atoms, 36 k-points, 288-point k-mesh for the density of states): 8.5 min on 16 vCPUs (Intel Xeon)."]}}